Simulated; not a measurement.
{"formula": "Y12Ru6Bi", "space_group": "Im-3", "property": "electric field gradients and quadrupole couplings", "method": {"name": "r²SCAN", "program": "dft", "known_error": "In our tests on 74 crystals, none a known magnet or with a U, 83 quadrupole couplings lay typically 10% from the measured ones, but small ones can be far off, and in four salts with nearly degenerate d orbitals Fe's Mössbauer splittings were mostly 1.6 to 3 times too large."}, "notes": ["The gradients are for atoms at rest. Vzz is the tensor's principal value of largest size. A coupling is the size of eQVzz/h, for the isotope's tabulated quadrupole moment Q (Stone, IAEA, INDC(NDS)-0833, 2021).", "Spin–orbit coupling is left out, which can move the gradients at and beside Bi. In our tests it moved some heavy elements' by next to nothing, and Bi's in Bi₂Se₃ by over half.", "The gradients are those of the magnetic state, whose order, uneven filling of the orbitals or slight distortion can give a site a gradient or an asymmetry that the structure's symmetry forbids. Where it makes a site's atoms differ, the largest is given. An NQR line leaves out the hyperfine field of that order, which would split it."], "caution": "Some of these results are doubtful; see the notes after them.", "values": {"sites": {"Y": {"Vzz_1e21_V_per_m2": -7.02, "asymmetry": 0.24}, "Ru": {"Vzz_1e21_V_per_m2": 12.2, "asymmetry": 0.51, "Vzz_axis": "along ⟨100⟩ (towards a neighbouring Ru)", "isotope": "101Ru", "quadrupole_coupling_size_MHz": 136, "highest_NQR_line_MHz": 39.0}, "Bi": {"Vzz_1e21_V_per_m2": 0.0}}}, "structure": {"cell": {"a": 9.899}, "sites": [["Y", "24g", 0, 0.1966, 0.2998], ["Ru", "12e", 0.1211, 0, 0.5], ["Bi", "2a", 0, 0, 0]], "relaxed_in": "r²SCAN", "starting_structure": "a calculated one from the Alexandria database"}, "ground_state": {"method": "r²SCAN", "program": "dft", "energy_above_hull_meV_per_atom": 69, "magnetic_order": "ferromagnetic", "kind_of_order_is_decided_in_this_method": false}, "notes_on_the_results": {"notes": ["By Löwdin's projections, Ru's d orbitals hold 7.54 electrons, and dxy + dx²−y² − (dxz + dyz)/2 − dz² is +0.22, with z along the axis of Vzz. These counts move charge from anions to cations, so they compare only between sites with like neighbours, and to about 0.03 electron. A positive imbalance makes Vzz more positive, but uneven p orbitals, which aren't counted, often outweigh it.", "At Y, a coarser mesh of k-points may change the gradient by up to a quarter, or by 0.04 × 10²¹ V/m² where it is small.", "The remaining notes are on the crystal's structure and ground state.", "The magnetic order is undecided, since the lowest states are too close to rank with confidence. DFT often gives a metal weak moments that the real one lacks, so this one's may not be real."]}, "run_times": {"this_property": ["r²SCAN single point with electric field gradients, 2 runs (19 atoms, spin-polarised): 51 s (6×6×6 k-mesh) and 79 s (8×8×8 k-mesh) on 16 vCPUs (Intel Xeon).", "r²SCAN single point (19 atoms, 6×6×6 k-mesh, spin-polarised): 48 s on 16 vCPUs (Intel Xeon).", "Together these used 47 vCPU-minutes."]}}